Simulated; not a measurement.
{"material": "W on Ga₂AsP(001)", "family": "semiconductors under one contact", "design": {"semiconductor": "Ga2AsP", "face": "(001)", "contact": "W"}, "name": "W on Ga₂AsP(001)", "semiconductor": "Ga2AsP", "semiconductor_face": "(001)", "contact": "W", "contact_structure": "bcc", "contact_space_group": "Im-3m", "spin": "none, so any magnetic order is left out", "terminating_element": null, "segregated_element": null, "method": "Periodic cells of alternating semiconductor and contact, each with two interfaces and its own orientation of the contact, which takes the strain. The learned potential PET-MAD chose each cell's endings and arrangement. Our DFT code then relaxed all but the semiconductor's middle in r²SCAN (PAW, 480 eV). A barrier joins r²SCAN's Fermi level to the bulk's HSE06 band edges through the electrostatic potential in that middle, with spin–orbit coupling in the valence edge. It and the interface energy are means of the cell's two interfaces. The interface energy is against the bulk semiconductor and the strained contact, whose strain energy is the learned potential's, at the chemical potentials given, which are in the middle of any range that is left free, and against the pure element for any added atoms. That with no reservoir has each cell at the potentials that favour it least, of those that the two crystals allow with the difference between the two mixed elements held as given. A relaxation has settled once its forces are under 0.12 eV/Å and the next step promises under 0.03 eV, or once they are under 0.35 eV/Å and two steps have gained under 0.03 eV.", "check_against_measurements": {"summary": "The calculated electron barriers were compared with 84 published values, for cleanly laid metals and a few silicides on 16 semiconductors, and their difference between two semiconductors under one contact was 0.42 eV off (root mean square), or 0.38 eV without two partly finished cases. Diamond, SiC, GaN and ZnO were then set aside, as their barriers had been 0.6 to 1.2 eV off in separate checks of changing the contact, and on the other eleven it was 0.30 eV off, against 0.58 eV for predicting none, with barriers that were 0.16 eV too low on average, and nearly 0.4 eV on ZnS, ZnTe and CdTe. The difference between two contacts on one III–V crystal was worse than predicting none, and so was that between two nitrides or other such compounds on Si or Ge. On Ge, counting a later comparison, six of the seven contacts that were calculated under 0.35 eV measure 0.49 to 0.60. The ordered alloys, InAs, GaSb, AlSb, AlP, BP, BAs, BeTe, CdSe, the polar faces of CdS, compound contacts on any of these but Si and Ge, hole barriers, interface energies and the effect of changing the face are unchecked.", "properties": {"electron barrier": {"bar": "missed, with an error in a change of 0.42 eV, against a bar of 0.40 and 1.50 for predicting no change, once two partly finished cases are counted", "least_change_taken_as_resolved": "0.45 eV"}}, "failed": {"a barrier's change between two contacts on one III–V crystal": "an error in a change of 0.22 eV, against a bar of 0.40 and 0.17 for predicting no change", "a barrier's change between two nitrides or other such compounds on Si or Ge": "an error in a change of 0.36 eV, against a bar of 0.40 and 0.26 for predicting no change"}}, "notes": ["arsenic's chemical potential is against its layers as r²SCAN relaxed them, which lie much further apart than in grey arsenic", "every interface is clean and at 0 K; the search lets the outer 3 to 4 Å of each crystal mix, which for a reactive metal can take up most or all of the contact, as that may be only 11 Å thick", "the search is short and can miss the lowest arrangement, and the barriers have no image lowering or band bending", "the k-mesh is shifted to leave out the zone's centre, so states at a band's very edge aren't sampled; a negative barrier means that the Fermi level lies in the band, and its size is rough", "VASP supplied the band edges' small steps from the k-mesh to the true extrema, and the spin–orbit shift", "the two mixed elements' chemical potentials differ as the energies of formation of GaAs and GaP do, or as nearly as the contact allows", "Ga₂AsP is an ordered crystal, which stands for the alloy with equal parts"], "caution": "Some of these results are doubtful; see the notes after them.", "electron_barrier_eV": 1.11, "hole_barrier_eV": 0.7, "hse06_band_gap_eV": 1.81, "interface_energy_J_per_m2": 1.95, "interface_energy_with_no_reservoir_J_per_m2": 2.11, "values_are": "means over the cells", "cells_without_a_result": 0, "barrier_standard_error_eV": 0.14, "barrier_standard_error_is": "from the difference between a cell's two interfaces", "chemical_potentials_against_the_elements_eV": {"Ga": -0.44, "As": -0.44, "P": -0.59, "W": 0.0}, "cells": [{"contact_face": "(100)", "contact_strains_percent": [-1.9, -1.9], "area_angstrom2": 77.2, "formula": "As20Ga42P26W64", "electron_barrier_eV": 1.17, "hole_barrier_eV": 0.63, "interface_energy_J_per_m2": 1.86, "rough_electron_barriers_at_the_semiconductors_upper_and_lower_faces_from_the_field_in_its_middle_eV": [1.01, 1.34], "depth_of_the_deepest_atom_whose_bonding_differs_from_the_bulks_angstrom": 4.2, "k_mesh": [4, 4, 1], "largest_force_eV_per_angstrom": 0.126, "relaxation_settled": true, "thickest_mixed_layer_angstrom": 0.0, "contact_atoms": 64, "contact_atoms_over_3.6_angstrom_from_the_semiconductors": 32, "structure_from_the_learned_potential": {"lattice_angstrom": [[-7.861, 3.931, 0.0], [-3.93, -7.861, 0.0], [-2.375, 4.31, 36.549]], "species": ["W", "W", "W", "W", "W", "W", "W", "W", "W", "W", "W", "W", "W", "W", "W", "W", "W", "W", "W", "W", "W", "W", "W", "W", "P", "P", "P", "P", "P", "P", "Ga", "Ga", "Ga", "Ga", "Ga", "As", "As", "As", "As", "As", "Ga", "Ga", "Ga", "Ga", "Ga", "P", "P", "P", "P", "P", "Ga", "Ga", "Ga", "Ga", "Ga", "As", "As", "As", "As", "As", "Ga", "Ga", "Ga", "Ga", "Ga", "P", "P", "P", "P", "P", "Ga", "Ga", "Ga", "Ga", "Ga", "As", "As", "As", "As", "As", "Ga", "Ga", "Ga", "Ga", "Ga", "P", "P", "P", "P", "P", "Ga", "Ga", "Ga", "Ga", "Ga", "As", "As", "As", "As", "As", "Ga", "Ga", "Ga", "Ga", "Ga", "Ga", "Ga", "P", "P", "P", "P", "P", "W", "W", "W", "W", "W", "W", "W", "W", "W", "W", "W", "W", "W", "W", "W", "W", "W", "W", "W", "W", "W", "W", "W", "W", "W", "W", "W", "W", "W", "W", "W", "W", "W", "W", "W", "W", "W", "W", "W", "W"], "cartesian_positions_angstrom": [[-9.094, 1.014, -17.189], [-4.175, -3.905, -17.167], [-6.141, 1.992, -17.178], [-2.206, 0.03, -17.175], [-11.056, -2.918, -17.173], [-5.154, -0.962, -17.173], [-8.105, -1.94, -17.179], [-7.116, -4.889, -17.175], [-7.136, 0.022, -15.625], [-9.073, -3.9, -15.626], [-4.172, 0.999, -15.608], [-10.083, -0.949, -15.599], [-6.13, -2.933, -15.599], [-5.152, -5.85, -15.584], [-8.1, 2.989, -15.59], [-3.196, -1.954, -15.582], [-9.104, 1.001, -13.995], [-2.203, 0.024, -13.973], [-6.131, 1.998, -13.976], [-8.115, -1.949, -13.981], [-5.19, -0.987, -13.952], [-11.02, -2.891, -13.934], [-7.117, -4.884, -13.944], [-4.161, -3.893, -13.739], [-4.182, 0.965, -12.879], [-7.095, 0.069, -12.852], [-5.151, -5.942, -12.845], [-9.155, -3.928, -12.784], [-6.172, -2.947, -12.704], [-9.991, -0.871, -12.67], [-3.182, -1.796, -12.31], [-8.101, 2.966, -12.237], [-3.938, -4.167, -10.903], [-7.681, -3.999, -10.896], [-8.286, -0.047, -10.831], [-3.855, -1.948, -9.84], [-3.868, 1.689, -9.841], [-3.961, -6.287, -9.763], [-7.914, 2.118, -9.802], [-7.928, -2.024, -9.544], [-5.817, 2.001, -8.413], [-5.887, -5.911, -8.328], [-1.986, -1.909, -8.299], [-5.848, -1.924, -8.302], [-9.985, -1.993, -8.222], [-9.834, -3.971, -6.934], [-1.97, -3.905, -6.96], [-5.877, -3.924, -6.977], [-5.886, 0.045, -6.987], [-1.974, 0.015, -6.922], [-7.861, -3.931, -5.61], [-7.861, 0.0, -5.61], [-3.93, -3.931, -5.61], [-3.93, 0.0, -5.61], [0.0, 0.0, -5.61], [-7.861, -1.965, -4.171], [-7.861, 1.965, -4.171], [-3.93, -1.965, -4.171], [-3.93, 1.965, -4.171], [-3.93, -5.896, -4.171], [-9.826, -1.965, -2.731], [-1.965, -1.965, -2.731], [-5.896, -1.965, -2.731], [-5.896, 1.965, -2.731], [-5.896, -5.896, -2.731], [-9.826, -3.931, -1.39], [-1.965, -3.931, -1.39], [-5.896, -3.931, -1.39], [-5.896, 0.0, -1.39], [-1.965, 0.0, -1.39], [-7.861, -3.931, -0.048], [-7.861, 0.0, -0.048], [-3.93, -3.931, -0.048], [-3.93, 0.0, -0.048], [0.0, 0.0, -0.048], [-7.861, -1.965, 1.39], [-7.861, 1.965, 1.39], [-3.93, -1.965, 1.39], [-3.93, 1.965, 1.39], [-3.93, -5.896, 1.39], [-9.826, -1.965, 2.83], [-1.965, -1.965, 2.83], [-5.896, -1.965, 2.83], [-5.896, 1.965, 2.83], [-5.896, -5.896, 2.83], [-9.826, -3.931, 4.172], [-1.965, -3.931, 4.172], [-5.896, -3.931, 4.172], [-5.896, 0.0, 4.172], [-1.965, 0.0, 4.172], [-7.861, -3.931, 5.513], [-7.861, 0.0, 5.513], [-3.93, -3.931, 5.513], [-3.93, 0.0, 5.513], [0.0, 0.0, 5.513], [-7.854, -1.945, 6.916], [-7.841, 1.97, 6.947], [-3.899, -1.968, 6.894], [-3.822, 1.906, 7.046], [-4.067, -5.871, 7.078], [-5.868, -1.505, 8.212], [-1.94, -2.491, 8.243], [-9.837, -2.212, 8.289], [-5.87, 2.116, 8.366], [-3.39, 1.488, 9.622], [-4.642, -5.511, 9.685], [-8.473, -3.652, 9.864], [-6.468, 0.273, 9.982], [-9.573, -0.457, 10.013], [-7.557, 3.39, 10.249], [-2.635, -1.484, 10.24], [-5.58, -2.614, 10.238], [-5.592, 2.273, 11.224], [-10.469, -2.499, 11.24], [-8.484, 1.348, 11.302], [-7.563, -1.505, 11.324], [-4.597, -0.577, 11.335], [-3.586, -3.52, 11.331], [-6.535, -4.49, 11.373], [-1.628, 0.398, 11.38], [-8.531, -3.539, 12.919], [-4.567, -5.491, 12.962], [-3.609, 1.385, 12.958], [-7.51, 3.359, 12.962], [-6.56, 0.415, 12.978], [-9.492, -0.589, 12.987], [-2.596, -1.57, 12.996], [-5.584, -2.529, 12.999], [-8.511, 1.389, 14.55], [-7.537, -1.566, 14.549], [-5.565, 2.375, 14.541], [-10.477, -2.55, 14.546], [-3.604, -3.529, 14.549], [-4.583, -0.575, 14.552], [-1.629, 0.406, 14.556], [-6.556, -4.511, 14.557], [-5.568, -2.545, 16.159], [-2.618, -1.56, 16.162], [-3.601, 1.388, 16.154], [-4.584, -5.493, 16.156], [-9.497, -0.58, 16.162], [-6.548, 0.405, 16.161], [-7.53, 3.353, 16.159], [-8.516, -3.527, 16.152], [-6.55, -4.506, 17.766], [-3.602, -3.526, 17.759], [-4.585, -0.578, 17.762], [-1.635, 0.405, 17.763], [-10.478, -2.544, 17.765], [-7.531, -1.561, 17.763], [-8.513, 1.386, 17.76], [-5.567, 2.372, 17.764]]}, "structure_relaxed_in_r2scan": {"lattice_angstrom": [[-7.861, 3.931, 0.0], [-3.93, -7.861, 0.0], [-2.812, 3.754, 36.333]], "species": ["W", "W", "W", "W", "W", "W", "W", "W", "W", "W", "W", "W", "W", "W", "W", "W", "W", "W", "W", "W", "W", "W", "W", "W", "P", "P", "P", "P", "P", "P", "Ga", "Ga", "Ga", "Ga", "Ga", "As", "As", "As", "As", "As", "Ga", "Ga", "Ga", "Ga", "Ga", "P", "P", "P", "P", "P", "Ga", "Ga", "Ga", "Ga", "Ga", "As", "As", "As", "As", "As", "Ga", "Ga", "Ga", "Ga", "Ga", "P", "P", "P", "P", "P", "Ga", "Ga", "Ga", "Ga", "Ga", "As", "As", "As", "As", "As", "Ga", "Ga", "Ga", "Ga", "Ga", "P", "P", "P", "P", "P", "Ga", "Ga", "Ga", "Ga", "Ga", "As", "As", "As", "As", "As", "Ga", "Ga", "Ga", "Ga", "Ga", "Ga", "Ga", "P", "P", "P", "P", "P", "W", "W", "W", "W", "W", "W", "W", "W", "W", "W", "W", "W", "W", "W", "W", "W", "W", "W", "W", "W", "W", "W", "W", "W", "W", "W", "W", "W", "W", "W", "W", "W", "W", "W", "W", "W", "W", "W", "W", "W"], "cartesian_positions_angstrom": [[-9.179, 1.439, -17.083], [-4.266, -3.476, -17.054], [-6.228, 2.419, -17.062], [-2.29, 0.451, -17.065], [-11.144, -2.498, -17.068], [-5.236, -0.537, -17.063], [-8.189, -1.514, -17.054], [-7.206, -4.462, -17.045], [-7.21, 0.442, -15.494], [-9.16, -3.468, -15.458], [-4.246, 1.439, -15.459], [-10.173, -0.546, -15.488], [-6.225, -2.506, -15.454], [-5.246, -5.433, -15.441], [-8.178, 3.415, -15.447], [-3.288, -1.518, -15.452], [-9.191, 1.378, -13.974], [-2.286, 0.468, -13.89], [-6.194, 2.419, -13.889], [-8.205, -1.53, -13.788], [-5.268, -0.531, -13.879], [-11.136, -2.454, -13.853], [-7.222, -4.464, -13.732], [-4.248, -3.51, -13.719], [-4.244, 1.357, -12.694], [-7.208, 0.524, -12.782], [-5.263, -5.478, -12.656], [-9.262, -3.502, -12.659], [-6.189, -2.464, -12.668], [-10.099, -0.424, -12.559], [-3.182, -1.421, -12.249], [-8.267, 3.294, -12.139], [-3.998, -4.125, -10.835], [-7.644, -4.08, -10.951], [-8.272, -0.106, -10.785], [-3.901, -1.902, -9.845], [-3.902, 1.674, -9.802], [-3.927, -6.271, -9.751], [-7.933, 2.115, -9.826], [-7.884, -2.09, -9.542], [-5.857, 1.998, -8.392], [-5.88, -5.93, -8.316], [-1.991, -1.912, -8.306], [-5.854, -1.908, -8.257], [-9.939, -2.002, -8.208], [-9.834, -3.97, -6.926], [-1.967, -3.904, -6.963], [-5.87, -3.927, -6.975], [-5.899, 0.056, -6.963], [-1.971, 0.008, -6.918], [-7.861, -3.931, -5.61], [-7.861, 0.0, -5.61], [-3.93, -3.931, -5.61], [-3.93, 0.0, -5.61], [0.0, 0.0, -5.61], [-7.861, -1.965, -4.171], [-7.861, 1.965, -4.171], [-3.93, -1.965, -4.171], [-3.93, 1.965, -4.171], [-3.93, -5.896, -4.171], [-9.826, -1.965, -2.731], [-1.965, -1.965, -2.731], [-5.896, -1.965, -2.731], [-5.896, 1.965, -2.731], [-5.896, -5.896, -2.731], [-9.826, -3.931, -1.39], [-1.965, -3.931, -1.39], [-5.896, -3.931, -1.39], [-5.896, 0.0, -1.39], [-1.965, 0.0, -1.39], [-7.861, -3.931, -0.048], [-7.861, 0.0, -0.048], [-3.93, -3.931, -0.048], [-3.93, 0.0, -0.048], [0.0, 0.0, -0.048], [-7.861, -1.965, 1.39], [-7.861, 1.965, 1.39], [-3.93, -1.965, 1.39], [-3.93, 1.965, 1.39], [-3.93, -5.896, 1.39], [-9.826, -1.965, 2.83], [-1.965, -1.965, 2.83], [-5.896, -1.965, 2.83], [-5.896, 1.965, 2.83], [-5.896, -5.896, 2.83], [-9.826, -3.931, 4.172], [-1.965, -3.931, 4.172], [-5.896, -3.931, 4.172], [-5.896, 0.0, 4.172], [-1.965, 0.0, 4.172], [-7.861, -3.931, 5.513], [-7.861, 0.0, 5.513], [-3.93, -3.931, 5.513], [-3.93, 0.0, 5.513], [0.0, 0.0, 5.513], [-7.7, -1.917, 6.896], [-7.871, 1.973, 6.863], [-3.787, -1.998, 6.969], [-3.832, 1.912, 7.054], [-4.112, -5.908, 7.099], [-5.724, -1.416, 8.336], [-1.771, -2.437, 8.423], [-9.768, -2.142, 8.096], [-5.979, 2.152, 8.297], [-3.841, 1.36, 9.659], [-5.102, -5.71, 9.62], [-8.931, -3.755, 9.767], [-7.038, 0.231, 9.903], [-10.057, -0.708, 10.031], [-8.028, 3.33, 10.154], [-3.202, -1.606, 10.239], [-6.176, -2.794, 10.187], [-6.094, 2.151, 11.122], [-10.989, -2.653, 11.379], [-9.044, 1.26, 11.126], [-8.065, -1.587, 11.284], [-5.155, -0.686, 11.215], [-4.108, -3.66, 11.291], [-7.057, -4.652, 11.429], [-2.136, 0.269, 11.386], [-9.041, -3.657, 12.859], [-5.093, -5.625, 12.908], [-4.15, 1.244, 12.878], [-8.041, 3.204, 12.874], [-7.096, 0.296, 12.874], [-10.021, -0.683, 12.908], [-3.142, -1.69, 12.892], [-6.092, -2.651, 12.896], [-9.04, 1.262, 14.485], [-8.058, -1.689, 14.494], [-6.087, 2.243, 14.495], [-11.001, -2.679, 14.518], [-4.13, -3.649, 14.502], [-5.113, -0.702, 14.494], [-2.159, 0.275, 14.513], [-7.074, -4.64, 14.521], [-6.092, -2.67, 16.066], [-3.145, -1.689, 16.081], [-4.127, 1.258, 16.066], [-5.109, -5.621, 16.072], [-10.023, -0.709, 16.076], [-7.074, 0.276, 16.076], [-8.055, 3.222, 16.066], [-9.039, -3.654, 16.063], [-7.074, -4.634, 17.707], [-4.127, -3.657, 17.695], [-5.109, -0.71, 17.696], [-2.159, 0.274, 17.702], [-11.005, -2.672, 17.71], [-8.057, -1.69, 17.697], [-9.041, 1.26, 17.686], [-6.094, 2.244, 17.698]]}}, {"contact_face": "(211)", "contact_strains_percent": [3.4, 1.3], "area_angstrom2": 77.2, "formula": "As20Ga43P26W59", "electron_barrier_eV": 1.05, "hole_barrier_eV": 0.76, "interface_energy_J_per_m2": 2.05, "rough_electron_barriers_at_the_semiconductors_upper_and_lower_faces_from_the_field_in_its_middle_eV": [0.83, 1.27], "k_mesh": [6, 2, 1], "largest_force_eV_per_angstrom": 0.057, "relaxation_settled": true, "thickest_mixed_layer_angstrom": 0.2, "contact_atoms": 59, "contact_atoms_over_3.6_angstrom_from_the_semiconductors": 34, "structure_from_the_learned_potential": {"lattice_angstrom": [[3.93, 3.931, 0.0], [-11.791, 7.861, 0.0], [-3.036, 0.124, 36.99]], "species": ["W", "W", "W", "W", "W", "W", "W", "W", "W", "W", "W", "W", "P", "W", "W", "W", "W", "W", "P", "P", "P", "P", "P", "Ga", "Ga", "Ga", "Ga", "Ga", "As", "As", "As", "As", "As", "Ga", "Ga", "Ga", "Ga", "Ga", "P", "P", "P", "P", "P", "Ga", "Ga", "Ga", "Ga", "Ga", "As", "As", "As", "As", "As", "Ga", "Ga", "Ga", "Ga", "Ga", "P", "P", "P", "P", "P", "Ga", "Ga", "Ga", "Ga", "Ga", "As", "As", "As", "As", "As", "Ga", "Ga", "Ga", "Ga", "Ga", "P", "P", "P", "P", "P", "Ga", "Ga", "Ga", "Ga", "Ga", "As", "As", "As", "As", "As", "Ga", "Ga", "Ga", "Ga", "Ga", "P", "P", "P", "P", "Ga", "Ga", "Ga", "P", "W", "W", "W", "W", "W", "W", "W", "W", "W", "W", "W", "W", "W", "W", "W", "W", "W", "W", "W", "W", "W", "W", "W", "W", "W", "W", "W", "W", "W", "W", "W", "W", "W", "W", "W", "W", "W", "W", "W", "W", "W", "W"], "cartesian_positions_angstrom": [[-8.988, 9.616, -16.399], [-2.43, 3.096, -16.4], [-3.744, 8.298, -16.364], [-0.468, 5.035, -16.386], [-10.961, 7.646, -16.361], [-5.73, 6.349, -16.357], [-3.414, 5.364, -15.125], [-0.129, 2.058, -15.102], [1.832, 4.149, -15.098], [-1.341, 7.295, -15.061], [-8.757, 6.636, -15.027], [-6.746, 8.616, -15.038], [-2.676, 2.418, -14.098], [-9.643, 9.133, -13.946], [-6.467, 5.742, -13.927], [-7.723, 10.949, -13.86], [-1.029, 4.344, -13.902], [-4.22, 7.587, -13.834], [-2.232, 6.289, -13.053], [0.95, 3.142, -13.01], [-4.568, 4.658, -13.02], [-6.356, 7.867, -12.709], [-9.501, 7.093, -12.656], [-7.938, 11.737, -11.37], [-3.94, 8.056, -11.306], [-0.612, 3.907, -11.142], [-3.272, 4.018, -11.104], [-7.958, 7.874, -10.991], [-0.054, 1.903, -9.828], [0.021, 5.911, -9.838], [-3.862, 6.023, -9.786], [-7.908, 9.903, -9.707], [-7.832, 5.887, -9.642], [-1.987, 1.909, -8.334], [-1.926, 5.96, -8.327], [1.902, 1.968, -8.318], [-5.802, 5.878, -8.297], [-5.924, 9.807, -8.268], [-9.839, 7.864, -6.96], [-5.872, 3.939, -6.935], [-5.895, 7.844, -6.945], [1.946, 3.914, -6.95], [-1.958, 3.93, -7.006], [-7.861, 7.862, -5.61], [-3.93, 3.931, -5.61], [-3.93, 7.862, -5.61], [0.0, 0.0, -5.61], [0.0, 3.931, -5.61], [-7.861, 9.827, -4.171], [-3.93, 5.896, -4.171], [-7.861, 5.896, -4.171], [0.0, 1.965, -4.171], [0.0, 5.896, -4.171], [-9.826, 9.827, -2.731], [-5.896, 5.896, -2.731], [-5.896, 9.827, -2.731], [-1.965, 1.965, -2.731], [-1.965, 5.896, -2.731], [-9.826, 7.862, -1.39], [-5.896, 3.931, -1.39], [-5.896, 7.862, -1.39], [1.965, 3.931, -1.39], [-1.965, 3.931, -1.39], [-7.861, 7.862, -0.048], [-3.93, 3.931, -0.048], [-3.93, 7.862, -0.048], [0.0, 0.0, -0.048], [0.0, 3.931, -0.048], [-7.861, 9.827, 1.39], [-3.93, 5.896, 1.39], [-7.861, 5.896, 1.39], [0.0, 1.965, 1.39], [0.0, 5.896, 1.39], [-9.826, 9.827, 2.83], [-5.896, 5.896, 2.83], [-5.896, 9.827, 2.83], [-1.965, 1.965, 2.83], [-1.965, 5.896, 2.83], [-9.826, 7.862, 4.172], [-5.896, 3.931, 4.172], [-5.896, 7.862, 4.172], [1.965, 3.931, 4.172], [-1.965, 3.931, 4.172], [-7.861, 7.862, 5.513], [-3.93, 3.931, 5.513], [-3.93, 7.862, 5.513], [0.0, 0.0, 5.513], [0.0, 3.931, 5.513], [-7.893, 9.826, 7.019], [-3.868, 5.886, 6.884], [-7.908, 5.916, 6.916], [0.008, 1.941, 6.923], [0.058, 5.911, 7.082], [-5.858, 5.98, 8.194], [-9.897, 9.786, 8.427], [-1.998, 6.046, 8.422], [-5.905, 9.717, 8.438], [-1.816, 2.11, 8.512], [-2.383, 8.108, 9.626], [-9.864, 7.792, 9.709], [-1.752, 4.132, 9.786], [-5.58, 7.73, 9.763], [0.911, 3.075, 10.42], [-4.305, 4.008, 10.684], [-7.794, 7.251, 10.656], [-1.186, 0.968, 10.743], [-3.884, 8.138, 11.669], [-5.749, 6.056, 11.757], [-7.246, 11.341, 11.774], [-0.545, 4.909, 11.811], [-9.06, 9.294, 11.821], [-2.459, 2.838, 11.844], [1.75, 3.847, 12.92], [-0.165, 1.903, 12.926], [-6.799, 8.446, 12.953], [-3.496, 5.221, 12.968], [-1.541, 7.118, 13.01], [-8.762, 6.398, 12.986], [-6.444, 5.498, 14.229], [-9.722, 8.758, 14.244], [-1.17, 4.2, 14.258], [-4.481, 7.459, 14.237], [-7.764, 10.733, 14.285], [-3.138, 2.241, 14.295], [-7.426, 7.788, 15.501], [1.092, 3.198, 15.514], [-2.176, 6.496, 15.512], [-5.461, 9.745, 15.513], [-0.867, 1.233, 15.504], [-4.138, 4.531, 15.512], [-8.411, 10.076, 16.805], [0.12, 5.503, 16.804], [-7.099, 4.847, 16.802], [-10.373, 8.108, 16.816], [-1.845, 3.541, 16.797], [-5.132, 6.814, 16.79], [2.395, 4.504, 18.077], [-4.797, 3.87, 18.054], [-8.091, 7.133, 18.074], [0.433, 2.543, 18.064], [-2.835, 5.828, 18.057], [-6.124, 9.093, 18.085], [-2.507, 2.874, 19.356], [-5.784, 6.17, 19.336], [-9.074, 9.418, 19.364], [-0.548, 4.846, 19.329], [-3.818, 8.12, 19.338], [-11.044, 7.449, 19.37]]}, "structure_relaxed_in_r2scan": {"lattice_angstrom": [[3.93, 3.931, 0.0], [-11.791, 7.861, 0.0], [-3.044, 0.124, 36.981]], "species": ["W", "W", "W", "W", "W", "W", "W", "W", "W", "W", "W", "W", "P", "W", "W", "W", "W", "W", "P", "P", "P", "P", "P", "Ga", "Ga", "Ga", "Ga", "Ga", "As", "As", "As", "As", "As", "Ga", "Ga", "Ga", "Ga", "Ga", "P", "P", "P", "P", "P", "Ga", "Ga", "Ga", "Ga", "Ga", "As", "As", "As", "As", "As", "Ga", "Ga", "Ga", "Ga", "Ga", "P", "P", "P", "P", "P", "Ga", "Ga", "Ga", "Ga", "Ga", "As", "As", "As", "As", "As", "Ga", "Ga", "Ga", "Ga", "Ga", "P", "P", "P", "P", "P", "Ga", "Ga", "Ga", "Ga", "Ga", "As", "As", "As", "As", "As", "Ga", "Ga", "Ga", "Ga", "Ga", "P", "P", "P", "P", "Ga", "Ga", "Ga", "P", "W", "W", "W", "W", "W", "W", "W", "W", "W", "W", "W", "W", "W", "W", "W", "W", "W", "W", "W", "W", "W", "W", "W", "W", "W", "W", "W", "W", "W", "W", "W", "W", "W", "W", "W", "W", "W", "W", "W", "W", "W", "W"], "cartesian_positions_angstrom": [[-8.956, 9.615, -16.402], [-2.405, 3.09, -16.41], [-3.73, 8.279, -16.347], [-0.439, 5.036, -16.389], [-10.923, 7.641, -16.387], [-5.711, 6.35, -16.36], [-3.358, 5.325, -15.101], [-0.093, 2.049, -15.119], [1.876, 4.12, -15.108], [-1.368, 7.33, -15.055], [-8.711, 6.654, -15.036], [-6.715, 8.614, -15.034], [-2.527, 2.406, -14.041], [-9.602, 9.133, -13.958], [-6.422, 5.758, -13.911], [-7.67, 10.975, -13.864], [-0.948, 4.336, -13.927], [-4.167, 7.559, -13.818], [-2.176, 6.225, -13.021], [0.963, 3.1, -13.004], [-4.564, 4.661, -12.96], [-6.306, 7.874, -12.71], [-9.453, 7.082, -12.685], [-7.941, 11.718, -11.363], [-3.904, 8.048, -11.301], [-0.732, 3.911, -11.138], [-3.295, 4.013, -10.988], [-7.916, 7.887, -10.998], [-0.058, 1.906, -9.841], [-0.024, 5.884, -9.806], [-3.903, 6.048, -9.743], [-7.914, 9.899, -9.695], [-7.842, 5.894, -9.646], [-1.994, 1.896, -8.335], [-1.949, 5.96, -8.294], [1.884, 1.97, -8.313], [-5.834, 5.897, -8.269], [-5.923, 9.822, -8.262], [-9.84, 7.871, -6.954], [-5.88, 3.951, -6.921], [-5.899, 7.862, -6.934], [1.948, 3.911, -6.942], [-1.966, 3.92, -6.993], [-7.861, 7.862, -5.61], [-3.93, 3.931, -5.61], [-3.93, 7.862, -5.61], [0.0, 0.0, -5.61], [0.0, 3.931, -5.61], [-7.861, 9.827, -4.171], [-3.93, 5.896, -4.171], [-7.861, 5.896, -4.171], [0.0, 1.965, -4.171], [0.0, 5.896, -4.171], [-9.826, 9.827, -2.731], [-5.896, 5.896, -2.731], [-5.896, 9.827, -2.731], [-1.965, 1.965, -2.731], [-1.965, 5.896, -2.731], [-9.826, 7.862, -1.39], [-5.896, 3.931, -1.39], [-5.896, 7.862, -1.39], [1.965, 3.931, -1.39], [-1.965, 3.931, -1.39], [-7.861, 7.862, -0.048], [-3.93, 3.931, -0.048], [-3.93, 7.862, -0.048], [0.0, 0.0, -0.048], [0.0, 3.931, -0.048], [-7.861, 9.827, 1.39], [-3.93, 5.896, 1.39], [-7.861, 5.896, 1.39], [0.0, 1.965, 1.39], [0.0, 5.896, 1.39], [-9.826, 9.827, 2.83], [-5.896, 5.896, 2.83], [-5.896, 9.827, 2.83], [-1.965, 1.965, 2.83], [-1.965, 5.896, 2.83], [-9.826, 7.862, 4.172], [-5.896, 3.931, 4.172], [-5.896, 7.862, 4.172], [1.965, 3.931, 4.172], [-1.965, 3.931, 4.172], [-7.861, 7.862, 5.513], [-3.93, 3.931, 5.513], [-3.93, 7.862, 5.513], [0.0, 0.0, 5.513], [0.0, 3.931, 5.513], [-7.903, 9.827, 7.018], [-3.89, 5.886, 6.877], [-7.93, 5.915, 6.923], [0.008, 1.949, 6.933], [0.048, 5.916, 7.074], [-5.878, 5.98, 8.2], [-9.886, 9.784, 8.468], [-2.02, 6.07, 8.413], [-5.933, 9.701, 8.46], [-1.835, 2.206, 8.51], [-2.374, 8.11, 9.645], [-9.803, 7.78, 9.731], [-1.826, 4.19, 9.807], [-5.542, 7.722, 9.753], [0.992, 3.147, 10.438], [-4.297, 3.914, 10.63], [-7.75, 7.298, 10.648], [-1.078, 1.026, 10.735], [-3.888, 8.101, 11.674], [-5.76, 6.051, 11.763], [-7.25, 11.327, 11.755], [-0.52, 4.896, 11.796], [-9.026, 9.334, 11.815], [-2.447, 2.831, 11.852], [1.755, 3.869, 12.929], [-0.174, 1.902, 12.951], [-6.783, 8.437, 12.959], [-3.485, 5.196, 12.96], [-1.561, 7.116, 12.993], [-8.766, 6.382, 12.963], [-6.441, 5.476, 14.234], [-9.714, 8.75, 14.234], [-1.165, 4.199, 14.26], [-4.482, 7.446, 14.249], [-7.746, 10.718, 14.273], [-3.14, 2.228, 14.292], [-7.426, 7.771, 15.502], [1.104, 3.19, 15.506], [-2.169, 6.485, 15.502], [-5.45, 9.733, 15.501], [-0.859, 1.224, 15.495], [-4.131, 4.524, 15.496], [-8.396, 10.056, 16.8], [0.128, 5.501, 16.802], [-7.088, 4.838, 16.803], [-10.367, 8.1, 16.812], [-1.834, 3.54, 16.789], [-5.117, 6.804, 16.785], [2.409, 4.503, 18.061], [-4.787, 3.859, 18.046], [-8.071, 7.112, 18.062], [0.448, 2.53, 18.047], [-2.833, 5.818, 18.048], [-6.112, 9.083, 18.078], [-2.487, 2.867, 19.335], [-5.78, 6.166, 19.344], [-9.06, 9.416, 19.35], [-0.53, 4.835, 19.33], [-3.804, 8.109, 19.35], [-11.018, 7.435, 19.348]]}}], "notes_on_the_results": {"notes": ["in cell 1 the two interfaces together are rich in the semiconductor's anions, as the search could choose among a face's endings and add atoms; a real contact with fewer to draw on could have another barrier", "the search could add or remove atoms at the chemical potentials given, as if from a reservoir, and the interface energy includes what that gained; had the two crystals been their only source, with pure elements left over or the alloy's proportions shifted, the same cells would give 2.11 J/m², or less if those elements reacted in turn", "along (001) this ordered alloy is a stack of pure planes, and the search tried only three of each face's four endings, so which parent compound's layer meets the contact, and a surplus of up to a plane, may come from that limit or from only a slight preference"]}, "run_times": ["structure search with the learned potential PET-MAD, 6 runs (90 to 184 atoms): 383 to 885 s each on 16 vCPUs (AMD EPYC).", "r²SCAN relaxation in our DFT code, 2 runs (148 to 152 atoms): 550 to 1,165 s each on 16 vCPUs (AMD EPYC).", "r²SCAN single point in our DFT code (152 atoms): 495 s on 60 vCPUs (Intel Xeon).", "r²SCAN single point in our DFT code (148 atoms): 340 s on 16 vCPUs (Intel Xeon)."]}